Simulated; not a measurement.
{"material": "amorphous SiO₂/largely crystalline HfO₂ with an oxide layer of 50% Ca and 50% Po", "family": "dipole layers between amorphous silica and largely crystalline hafnia", "design": {"dopant": "Ca", "codopant": "Po", "share": 50}, "added_cations_1e14_per_cm2": {"Ca": 3.63, "Po": 3.63}, "method": "Learned potentials made this structure. NEP89 quenched the two films, and PET-MAD relaxed them, and then, with every mass set to 25 u, melted the middle of the stack at 5000 K, held it at 3200 K for 4.5 ps, cooled it to 1400 K in 9 ps and then to 100 K, and relaxed it. r²SCAN at 500 eV (PAW, Γ point, dipole correction) then relaxed it for up to 12 steps, towards 0.12 eV/Å. Atoms tagged 0 stayed where the potentials put them, and those tagged 2 moved as one body. The undoped stacks' and crystalline oxides' values were calculated beforehand in the DFT code, with the same PAW files. A threshold shift is the vacuum step of a blank, which is the same stack with a layer of HfO₂, less this stack's.", "check_against_measurements": "This method missed its check: for six elements, differences between mean shifts were 0.32 V off, where 0.25 was allowed and predicting no change gives 0.44. That supports a large change's direction, and not its size. The other quantities are unchecked. No measured shift was compared for Ca. No measured shift was compared for Po.", "limits": "There is no silicon channel, gate metal or fixed charge, and the layer was put at the interface by hand. The potentials have no explicit long-range electrostatics. PET-MAD's energies favour large dipoles more than r²SCAN's do, so it probably exaggerates differences between layers. The slab's free faces can set its gap. The melt's height is fixed by an assumed volume for each oxide, which the added thickness mostly repeats.", "note": "This is one small glass. Its step scatters from glass to glass by 0.6 to 1.2 V, depending on the layer, so only the mean of many is a prediction. A state's shares are as the DFT code divides it among the atoms, and another division would give other shares.", "zero_of_the_shifts": "The blank only adds HfO₂ to HfO₂, which should shift nothing, yet its vacuum step lies 0.26 ± 0.05 V from that of the stack with no layer, for an unknown cause. So the zero of these shifts is unsure by about that much, and those from the blank were mostly more negative than the measured ones.", "threshold_shift_of_all_cells_V": {"mean": -0.968, "standard_error": 0.074, "cells": 127, "mean_from_the_stack_with_no_layer": -0.707}, "r2SCAN": {"vacuum_step_hafnia_less_silica_eV": -0.619, "slab_gap_eV": 3.153, "highest_filled_state_shares": {"Si": 0.0, "O": 0.95, "Hf": 0.04, "Ca": 0.0, "Po": 0.01}, "lowest_empty_state_shares": {"Si": 0.03, "O": 0.48, "Hf": 0.03, "Ca": 0.0, "Po": 0.46}, "threshold_shift_V": -0.232, "largest_force_left_eV_per_angstrom": 0.113, "dopants": {"Ca": {"effective_coordination_number": 5.42, "oxygen_bond_angstrom": 2.419, "share_of_its_oxygens_on_Si": 0.21, "share_of_its_oxygens_on_Hf": 0.92}, "Po": {"effective_coordination_number": 3.87, "oxygen_bond_angstrom": 2.099, "share_of_its_oxygens_on_Si": 0.4, "share_of_its_oxygens_on_Hf": 0.73}}, "Si_O_Si_bridges": 40, "oxygens_on_one_Si": 16, "O_O_bonds": 0}, "structure_from_the_learned_potentials": {"cell_angstrom": [10.5, 10.5, 29.0], "elements": "Si O Si O O O O O O Si O O O O Si Si O Si O Si O O O O Si O Si Si O O Si O O Si Si Si O O O Si O Si O O O Si Si Si Si O O O O O O O O O O O Si Si O O Si O O Si O O O O O O O Hf Hf O O Hf O O O Hf O O Hf O Hf O O Hf O Hf O O Hf Hf O O Hf O O Hf O O O O Hf Hf Hf O O O O O Hf O Hf O O O O O O O O Hf Hf O O O Hf Hf Hf O O O O O O Hf Hf O Ca O O Ca O Po O Ca O O O O O Ca Po O O Po O Po", "tags": "00010100001101010001111001111001111101100101001000011001000111011110001111212111112121212121211111221211212122221112212222211211122122121222122211111111111111111111", "positions_angstrom": [[9.522, 5.212, 6.389], [1.116, 10.161, 7.6], [8.882, 2.516, 6.382], [1.485, 8.336, 14.889], [2.77, 6.05, 5.557], [7.525, 3.478, 12.606], [8.828, 3.955, 5.605], [6.67, 3.954, 8.955], [2.35, 8.626, 5.675], [1.227, 9.735, 6.01], [6.086, 6.405, 17.785], [8.646, 5.71, 12.378], [7.623, 1.512, 6.115], [4.408, 8.262, 10.08], [9.323, 7.994, 6.329], [3.476, 4.519, 9.083], [2.025, 3.406, 5.294], [4.542, 7.228, 8.84], [2.175, 1.933, 7.345], [2.712, 0.463, 11.232], [8.578, 0.97, 10.626], [0.178, 1.328, 9.094], [4.145, 0.798, 11.914], [5.944, 7.46, 8.021], [6.15, 8.318, 6.641], [2.477, 9.398, 11.553], [8.814, 7.258, 11.996], [10.053, 7.934, 9.426], [2.773, 0.626, 9.61], [8.635, 5.38, 7.757], [1.447, 2.0, 5.888], [4.695, 8.429, 12.715], [5.901, 2.302, 10.921], [5.658, 7.07, 16.308], [8.729, 4.166, 11.857], [1.61, 6.142, 10.841], [1.71, 0.561, 5.167], [4.181, 3.114, 9.29], [4.89, 5.791, 15.692], [3.375, 7.465, 6.125], [9.518, 6.581, 5.547], [4.819, 2.314, 12.155], [7.717, 8.217, 6.221], [4.49, 5.729, 9.398], [3.365, 7.484, 7.75], [2.111, 4.739, 6.27], [0.03, 7.968, 14.232], [8.258, 4.146, 8.732], [6.875, 0.624, 7.281], [3.033, 4.495, 7.566], [9.944, 7.774, 7.835], [8.246, 4.44, 15.012], [9.996, 3.033, 12.223], [5.924, 9.937, 6.734], [8.842, 2.826, 7.98], [10.04, 9.503, 9.758], [4.935, 7.755, 5.67], [0.576, 4.932, 6.769], [10.242, 9.147, 5.64], [0.943, 7.184, 9.825], [9.298, 0.388, 9.3], [5.738, 2.689, 9.366], [5.98, 1.523, 8.274], [8.879, 7.326, 10.367], [3.625, 8.235, 11.521], [8.866, 4.252, 10.225], [4.593, 8.305, 16.51], [1.67, 0.915, 8.497], [10.326, 1.927, 6.01], [8.086, 10.448, 8.127], [2.186, 4.763, 10.057], [2.851, 6.826, 11.625], [6.017, 10.027, 14.757], [10.187, 9.823, 17.3], [1.424, 4.535, 23.829], [1.619, 3.568, 12.144], [8.429, 5.98, 22.298], [7.627, 8.214, 12.592], [7.076, 7.591, 15.708], [1.895, 2.105, 18.651], [4.88, 5.919, 20.225], [1.667, 0.612, 20.057], [6.672, 2.144, 21.823], [10.169, 5.012, 19.263], [1.417, 2.091, 23.766], [1.248, 1.643, 16.81], [3.172, 3.387, 23.405], [7.75, 8.501, 19.146], [6.674, 3.394, 23.409], [10.188, 6.52, 14.902], [4.927, 9.785, 23.825], [3.054, 6.722, 19.551], [10.171, 7.387, 21.808], [4.631, 10.226, 16.343], [5.422, 2.233, 13.635], [8.312, 0.475, 20.135], [2.217, 2.273, 15.181], [4.616, 4.443, 17.294], [6.677, 10.114, 22.012], [8.43, 9.792, 23.823], [7.22, 2.753, 14.472], [3.177, 4.858, 22.013], [1.616, 3.8, 14.033], [6.629, 10.136, 19.53], [10.173, 10.113, 22.001], [10.225, 7.844, 12.624], [3.172, 2.137, 21.817], [6.284, 0.105, 17.587], [4.927, 0.728, 22.303], [10.177, 8.64, 23.391], [1.424, 0.725, 22.29], [10.166, 2.141, 21.811], [1.595, 1.487, 11.785], [2.143, 8.443, 19.258], [8.005, 0.936, 13.498], [8.425, 2.099, 23.774], [4.927, 5.976, 22.302], [6.069, 3.1, 16.281], [3.178, 8.639, 23.395], [6.687, 7.392, 21.816], [3.18, 7.385, 21.812], [3.179, 10.11, 22.004], [4.921, 4.537, 23.833], [3.622, 3.377, 12.036], [4.972, 0.758, 20.218], [1.426, 7.344, 23.761], [3.222, 5.922, 17.808], [0.836, 10.168, 15.784], [6.667, 6.905, 19.628], [8.436, 7.348, 23.773], [6.676, 4.864, 22.019], [8.214, 1.717, 15.958], [8.425, 0.732, 22.297], [1.426, 5.971, 22.294], [3.381, 9.92, 19.684], [4.92, 2.094, 23.779], [0.523, 1.144, 14.401], [4.932, 7.344, 23.771], [8.426, 4.542, 23.83], [10.176, 4.858, 22.009], [5.048, 8.613, 19.669], [6.682, 8.642, 23.401], [10.172, 3.388, 23.401], [1.428, 9.785, 23.816], [10.068, 9.457, 19.526], [3.441, 3.276, 18.764], [1.37, 5.852, 20.157], [1.975, 5.906, 15.874], [8.398, 5.888, 20.098], [7.467, 2.564, 17.758], [3.418, 0.281, 17.925], [8.049, 9.842, 16.11], [9.719, 9.307, 14.689], [0.128, 5.855, 17.529], [6.051, 3.838, 18.686], [3.078, 0.426, 15.243], [8.705, 4.203, 17.819], [4.9, 3.255, 20.397], [6.28, 9.789, 12.785], [0.723, 5.357, 11.891], [3.16, 3.652, 16.168], [9.777, 0.893, 12.517], [0.439, 3.244, 19.222], [8.721, 5.878, 16.284]]}, "structure_after_r2SCAN": {"cell_angstrom": [10.5, 10.5, 29.0], "elements": "Si O Si O O O O O O Si O O O O Si Si O Si O Si O O O O Si O Si Si O O Si O O Si Si Si O O O Si O Si O O O Si Si Si Si O O O O O O O O O O O Si Si O O Si O O Si O O O O O O O Hf Hf O O Hf O O O Hf O O Hf O Hf O O Hf O Hf O O Hf Hf O O Hf O O Hf O O O O Hf Hf Hf O O O O O Hf O Hf O O O O O O O O Hf Hf O O O Hf Hf Hf O O O O O O Hf Hf O Ca O O Ca O Po O Ca O O O O O Ca Po O O Po O Po", "tags": "00010100001101010001111001111001111101100101001000011001000111011110001111212111112121212121211111221211212122221112212222211211122122121222122211111111111111111111", "positions_angstrom": [[9.522, 5.212, 6.389], [1.116, 10.161, 7.6], [8.882, 2.516, 6.382], [1.369, 8.19, 14.874], [2.77, 6.05, 5.557], [7.587, 3.285, 12.636], [8.828, 3.955, 5.605], [6.67, 3.954, 8.955], [2.35, 8.626, 5.675], [1.227, 9.735, 6.01], [5.847, 5.74, 17.705], [8.618, 5.575, 12.384], [7.623, 1.512, 6.115], [4.406, 8.249, 10.084], [9.323, 7.994, 6.329], [3.48, 4.507, 9.081], [2.025, 3.406, 5.294], [4.542, 7.228, 8.84], [2.175, 1.933, 7.345], [2.742, 0.387, 11.202], [8.543, 0.937, 10.585], [0.178, 1.29, 9.119], [4.207, 0.674, 11.808], [5.944, 7.46, 8.021], [6.15, 8.318, 6.641], [2.445, 9.333, 11.508], [8.75, 7.128, 11.986], [10.027, 7.878, 9.438], [2.778, 0.609, 9.59], [8.635, 5.38, 7.757], [1.447, 2.0, 5.888], [4.635, 8.348, 12.727], [5.937, 2.261, 10.897], [5.488, 6.524, 16.248], [8.745, 4.028, 11.862], [1.59, 6.064, 10.857], [1.71, 0.561, 5.167], [4.188, 3.106, 9.299], [4.611, 5.327, 15.601], [3.375, 7.465, 6.125], [9.518, 6.581, 5.547], [4.884, 2.168, 12.142], [7.717, 8.217, 6.221], [4.482, 5.726, 9.392], [3.365, 7.484, 7.75], [2.111, 4.739, 6.27], [-0.058, 7.671, 14.27], [8.258, 4.146, 8.732], [6.875, 0.624, 7.281], [3.033, 4.495, 7.566], [9.944, 7.774, 7.835], [8.742, 3.782, 15.0], [10.056, 2.927, 12.156], [5.924, 9.937, 6.734], [8.842, 2.826, 7.98], [10.002, 9.452, 9.781], [4.935, 7.755, 5.67], [0.576, 4.932, 6.769], [10.242, 9.147, 5.64], [0.901, 7.098, 9.842], [9.283, 0.35, 9.288], [5.746, 2.686, 9.365], [5.98, 1.523, 8.274], [8.857, 7.233, 10.356], [3.601, 8.178, 11.513], [8.872, 4.192, 10.226], [4.472, 7.808, 16.458], [1.67, 0.915, 8.497], [10.326, 1.927, 6.01], [8.086, 10.448, 8.127], [2.188, 4.7, 10.065], [2.841, 6.764, 11.598], [5.998, 9.671, 14.844], [10.004, 9.462, 17.403], [1.157, 3.829, 23.785], [1.676, 3.483, 12.176], [8.162, 5.274, 22.255], [7.527, 8.052, 12.529], [6.922, 7.019, 15.71], [1.616, 1.515, 18.623], [4.64, 5.221, 20.166], [1.383, -0.017, 20.016], [6.405, 1.438, 21.779], [9.95, 4.447, 19.239], [1.15, 1.386, 23.723], [1.117, 1.256, 16.699], [2.906, 2.681, 23.362], [7.389, 7.846, 18.987], [6.407, 2.688, 23.366], [10.26, 6.177, 14.876], [4.66, 9.08, 23.782], [2.838, 6.129, 19.53], [9.904, 6.681, 21.764], [4.45, 9.738, 16.332], [5.551, 1.879, 13.567], [8.035, -0.215, 20.087], [2.134, 1.843, 15.077], [4.506, 3.923, 17.298], [6.41, 9.408, 21.969], [8.163, 9.086, 23.78], [7.343, 2.375, 14.47], [2.91, 4.152, 21.97], [1.63, 3.561, 14.067], [6.345, 9.481, 19.527], [9.906, 9.407, 21.958], [10.149, 7.703, 12.652], [2.905, 1.431, 21.774], [6.018, -0.344, 17.637], [4.66, 0.023, 22.26], [9.91, 7.935, 23.348], [1.158, 0.02, 22.247], [9.899, 1.435, 21.768], [1.661, 1.409, 11.825], [1.812, 7.81, 19.287], [8.085, 0.687, 13.39], [8.158, 1.393, 23.731], [4.66, 5.27, 22.258], [6.216, 2.915, 16.2], [2.911, 7.933, 23.352], [6.42, 6.686, 21.773], [2.914, 6.68, 21.769], [2.912, 9.404, 21.961], [4.654, 3.832, 23.79], [3.69, 3.246, 12.118], [4.673, 0.076, 20.171], [1.159, 6.638, 23.718], [3.045, 5.341, 17.777], [0.541, 9.856, 15.828], [6.409, 6.225, 19.58], [8.17, 6.642, 23.73], [6.409, 4.159, 21.976], [8.067, 1.117, 15.966], [8.158, 0.027, 22.253], [1.159, 5.266, 22.251], [3.077, 9.284, 19.616], [4.653, 1.388, 23.736], [0.401, 0.784, 14.289], [4.665, 6.639, 23.728], [8.159, 3.836, 23.787], [9.909, 4.153, 21.966], [4.68, 7.917, 19.614], [6.415, 7.936, 23.358], [9.905, 2.682, 23.358], [1.161, 9.08, 23.773], [9.927, 8.874, 19.552], [3.148, 2.672, 18.71], [1.165, 5.192, 20.112], [2.128, 5.413, 15.682], [8.146, 5.255, 20.063], [7.396, 2.073, 17.721], [3.065, -0.372, 17.826], [7.824, 9.202, 16.309], [9.484, 8.861, 14.847], [-0.033, 5.335, 17.499], [5.805, 3.089, 18.672], [3.125, 0.128, 15.109], [8.478, 3.795, 17.797], [4.596, 2.555, 20.356], [6.243, 9.642, 12.883], [0.769, 5.27, 11.957], [3.23, 3.064, 16.074], [9.807, 0.781, 12.379], [0.12, 2.637, 19.137], [8.789, 5.355, 16.188]]}, "run_times": ["melt and quench of 2 cells with the learned potential PET-MAD, 64 runs (164 atoms): 1,978 to 8,835 s each on 4 vCPUs (AMD EPYC, Intel Xeon).", "r²SCAN relaxation, 127 runs (164 atoms): 495 to 2,556 s each on 16 vCPUs (AMD EPYC, Intel Xeon).", "HSE06 single point, 4 runs (164 atoms): 1,406 to 2,789 s each on 16 vCPUs (Intel Xeon)."]}